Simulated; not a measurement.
{"formula": "K2ThTeO6", "space_group": "Fm-3m", "property": "electric field gradients and quadrupole couplings", "method": {"name": "r²SCAN", "program": "dft", "known_error": "In our tests on 74 crystals, 83 quadrupole couplings of various elements lay typically 10% from the measured ones, and within 25% four times in five, though small ones can be far off."}, "notes": ["The gradients are for atoms at rest. Vzz is the tensor's principal value of largest size. A coupling is the size of eQVzz/h, for the isotope's tabulated quadrupole moment Q (Stone, IAEA, INDC(NDS)-0833, 2021).", "Spin–orbit coupling is left out, which can move the gradients at and beside Th and Te. In our tests it moved some heavy elements' by next to nothing, and Bi's in Bi₂Se₃ by over half.", "The remaining notes are on the crystal's structure and ground state.", "The gap in r²SCAN is typically 20 to 30% too narrow, by our tests."], "structure": {"cell": {"a": 8.437}, "sites": [["K", "8c", 0.25, 0.25, 0.25], ["Th", "4a", 0, 0, 0], ["Te", "4b", 0.5, 0.5, 0.5], ["O", "24e", 0.2709, 0, 0]], "relaxed_in": "r²SCAN", "starting_structure": "a calculated one from the Alexandria database"}, "values": {"sites": {"K": {"Vzz_1e21_V_per_m2": 0.0}, "Th": {"Vzz_1e21_V_per_m2": 0.0}, "Te": {"Vzz_1e21_V_per_m2": 0.0}, "O": {"Vzz_1e21_V_per_m2": 10.6, "asymmetry": 0.0, "Vzz_axis": "along ⟨100⟩ (towards a neighbouring Te)", "isotope": "17O", "quadrupole_coupling_size_MHz": 6.54, "highest_NQR_line_MHz": 1.96}}}, "ground_state": {"method": "r²SCAN", "program": "dft", "energy_above_hull_meV_per_atom": 0, "magnetic_order": "none"}, "notes_on_the_results": {"notes": ["Among the atoms of O, Vzz lies along 3 different directions.", "By Löwdin's projections, O's p orbital along the axis of Vzz holds 1.48 electrons, and the two across it 1.80 each on average. These counts move charge from anions to cations, so they compare only between sites with like neighbours, and to about 0.03 electron. In our tests such counts followed large changes of a gradient, but not always those of about 10%."]}, "run_times": {"this_property": ["r²SCAN single point with electric field gradients (10 atoms, 7×7×7 k-mesh): 11 s on 4 vCPUs (Intel Xeon).", "r²SCAN single point (10 atoms, 7×7×7 k-mesh): 12 s on 4 vCPUs (Intel Xeon).", "Together these used 92 vCPU-seconds."]}}